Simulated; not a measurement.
{"film": "amorphous In–Ga–Zn oxide (In:Ga:Zn = 1:3:6)", "defect": "an oxygen vacancy", "method": "Plane-wave PAW DFT in VASP 6.6.1, with the potentials In_d, Ga_d_GW, Zn, O and H, at 450 eV, in a periodic amorphous cell of about 72 metal atoms, made self-consistent at the one k-point (¼, ¼, ¼). Each run begins with a rough one in PBEsol, which in a charged cell gives a BRMIX warning, as it starts from neutral atoms. Every run is a single point at a structure that r²SCAN relaxed in our DFT code, in a cell that a learned potential had quenched. A defect's structure is a minimum from a search about one site. It needn't be the lowest there, nor its charge the stable one. The cell has one defect for about 100 O, and a uniform background cancels any charge. Its O are matched to the perfect film's by the least movement, which also names any vacant site, and a distance from the defect is from the nearest of that site and its H. r²SCAN and LAK are meta-GGAs, and HSE06 is a screened hybrid. A quadrupole coupling, as NMR sees it, is C_Q = eQV_zz/h, where V_zz is the largest principal value in size of the electric field gradient at the nucleus, with the atoms at rest and no spin. η is that tensor's asymmetry, from 0 to 1, and near 1 the sign of C_Q means little. Q is 2.85783 for ²H, −25.58 for ¹⁷O, 772 for ¹¹⁵In, 107 for ⁷¹Ga and 122 for ⁶⁷Zn, in mb (Pyykkö, Mol. Phys. 116, 1328, 2018), the last good to 8%. The cores are frozen, so their polarisation is left out. The atoms described are any H, any hydroxyl's O, the nearest metal to any H on metal and, where electrons are trapped, the nearby metal or pair of metals whose spheres gain most s electrons in r²SCAN. Beside an H, those must also match the metals that hold the electrons in our DFT code. If that leaves no O or no metal, the most changed one is added, which is that within 4 Å whose 1s level the defect moves most, up or down. In, Ga and Zn count as bonded to O within 2.65, 2.35 and 2.5 Å, and to H within 2.45, 2.2 and 2.25, and H to O within 1.3.", "film's_making": "The film is modelled by 8 cubic, periodic and stoichiometric cells of 154 atoms, with no surface and no hydrogen of their own. A learned potential cooled each from a melt, at 10 K/ps from 1,900 to 700 K, at no pressure. r²SCAN relaxed the cells to zero pressure, though a cube keeps a shear stress of about 1 GPa, and aged them: it put a vacancy (neutral, and +2) or a proton at each O, or a hydride beside each metal atom, relaxed, undid that and relaxed again, and kept any form that was over 0.04 eV lower with no O–O or metal–metal bond. A wider search can still find lower ones. A sputtered or ALD film isn't made so, and its structure may differ.", "known_errors": "Against PySCF's r²SCAN with all electrons in 11 small molecules, the gradients at In, Ga and Zn were on average 10 to 12% too small with the usual potentials, and 2 to 4% with semicore ones, which free the next s and p shells. With either they were about 4% too small at O, and 3% too large at H. In four cells of amorphous InGaZnO₄, semicore potentials raised In's by 10%, Ga's by 9% and Zn's by 4%. No value here is corrected for that. In five defects' cells with the usual potentials, a cutoff of 600 eV or four k-points moved an element's in r²SCAN by under 1% on average. No larger cell was tried, and no second code has repeated a film.", "lab_check": "Against seven measured couplings of Zn, Ga and O in crystalline oxides and hydroxides, r²SCAN's median miss was 20%, which misses our bar of 15%, LAK's 20% and HSE06's 18%. r²SCAN's were 20 to 26% too small at three Ga, 43% at the one Zn, and up to 17% too large at three O. With semicore potentials, which we tried afterwards, its median miss was 18%. We found none at In or H, or in a film.", "series": "Quadrupole couplings: oxygen vacancies in amorphous In–Ga–Zn oxide (In:Ga:Zn = 1:3:6)", "cell": {"name": "cell 4, site 107", "atoms_with_no_defect": "In7 Ga21 Zn42 O84", "side_Å": 12.47, "film's_density_g/cm³": 5.44}, "charge": "+2", "metals_about_the_vacant_site_in_the_perfect_film": "GaZn3", "atoms_within_4_Å_of_the_defect_or_described_below,_by_their_numbers_in_this_cell,_xyz_in_Å": "the vacant site: 0.00 0.00 0.00; O 134: 0.61 -0.81 -1.19; Zn 48: 1.36 1.05 -1.14; Ga 24: 1.18 -1.93 0.16; O 84: 1.49 -0.98 1.73; Zn 42: -1.09 -1.20 -1.96; Zn 34: -1.08 0.81 2.24; O 77: -0.25 -2.93 0.78; Zn 33: -0.05 -1.94 2.46; O 150: -2.50 -2.00 -0.83; O 71: 0.59 2.31 -2.35; O 98: 0.51 1.56 2.95; O 76: -2.65 1.56 1.63; O 130: -1.68 0.26 -3.10; O 117: 3.13 0.19 -1.67; O 151: 2.51 2.60 -0.47; Zn 36: 2.15 -1.00 -2.81; O 138: -1.18 -0.70 3.47; Zn 39: 3.71 -0.52 -0.01; O 121: 2.83 -2.53 -0.31; In 1: 2.42 0.41 3.07; Ga 9: -1.86 -3.49 0.06", "about_this_form": ["The film doesn't go back once this defect is undone, so its changes include a lasting rearrangement."], "nuclei": [{"nucleus": "¹⁷O of atom 84", "is": "the most changed O within 4 Å", "neighbours_(and_how_many_O_each_metal_has)": "Ga at 1.86 Å (4 O), Zn at 1.96 Å (4 O), In at 2.15 Å (6 O)", "from_the_defect_Å": 2.49, "in_the_perfect_film": "Zn at 2.01 Å (4 O), Ga at 2.06 Å (5 O), Zn at 2.16 Å (5 O), In at 2.21 Å (6 O)", "moved_from_there_Å": 0.5, "in_the_perfect_film_in_r²SCAN": {"C_Q_MHz": -2.26, "η": 0.76}, "C_Q_MHz": {"r²SCAN": 4.39, "LAK": 4.0, "HSE06": 4.64}, "η": {"r²SCAN": 0.94, "LAK": 0.99, "HSE06": 0.94}}, {"nucleus": "⁶⁷Zn of atom 34", "is": "the most changed metal within 4 Å", "neighbours": "O at 1.85, 1.89 and 1.95 Å; nearest metal Zn at 2.57 Å", "from_the_defect_Å": 2.62, "in_the_perfect_film": "O at 1.94, 2.00, 2.01 and 2.09 Å; nearest metal Zn at 2.80 Å", "moved_from_there_Å": 0.64, "in_the_perfect_film_in_r²SCAN": {"C_Q_MHz": 16.5, "η": 0.48}, "C_Q_MHz": {"r²SCAN": 48.1, "LAK": 48.9, "HSE06": 48.9}, "η": {"r²SCAN": 0.5, "LAK": 0.48, "HSE06": 0.54}}], "other_atoms_within_4_Å": {"columns": "the atom (and its neighbours), its distance from the defect in Å, C_Q in MHz in the perfect film in r²SCAN, the same here in r²SCAN, LAK and HSE06, and η here in r²SCAN", "rows": ["O 134 (GaZn3) 1.57 -2.49 2.93 2.72 3.01 0.17", "Zn 48 (4 O) 2.06 25.0 29.6 30.2 30.1 0.38", "Ga 24 (4 O, was 5 O) 2.27 15.4 13.1 13.1 13.5 0.80", "Zn 42 (4 O) 2.54 13.9 31.5 32.1 31.8 0.21", "O 77 (Ga2Zn) 3.04 4.53 5.19 4.84 5.33 0.77", "Zn 33 (4 O) 3.14 -16.3 16.5 16.8 16.9 0.91", "O 150 (Ga2Zn) 3.30 5.00 4.23 4.00 4.35 0.19", "O 71 (InZn2, was InZn3) 3.35 4.47 4.12 3.60 4.37 0.67", "O 98 (InGaZn2) 3.37 -2.46 -2.87 -2.69 -2.94 0.22", "O 76 (GaZn2) 3.48 5.79 5.41 5.08 5.52 0.63", "O 130 (InZn3) 3.54 -3.11 -3.00 2.84 -3.15 1.00", "O 117 (Zn4) 3.56 2.04 2.27 2.13 2.33 0.72", "O 151 (InZn3) 3.64 -3.24 -2.52 -2.34 -2.66 0.31", "Zn 36 (4 O) 3.68 13.9 36.6 37.5 37.1 0.26", "O 138 (GaZn3) 3.73 4.59 4.89 4.64 5.02 0.13", "Zn 39 (4 O) 3.75 36.7 32.7 33.4 33.2 0.79", "O 121 (GaZn3) 3.81 -2.68 2.58 2.41 2.71 0.80", "In 1 (6 O) 3.93 164 138 138 146 0.28", "Ga 9 (4 O) 3.95 -14.0 -11.5 -11.4 -12.0 0.51"]}, "run_times": ["r²SCAN ground state, with core levels and field gradients, in VASP, 2 runs (153 to 154 atoms): 477 to 486 s each on 16 vCPUs (AMD EPYC, Intel Xeon).", "LAK ground state, with core levels and field gradients, in VASP (153 atoms): 397 s on 16 vCPUs (AMD EPYC).", "HSE06 ground state, with core levels and field gradients, in VASP (153 atoms): 3,573 s on 16 vCPUs (Intel Xeon)."]}